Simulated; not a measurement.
{"formula": "KPtTeO6", "space_group": "P312", "property": "magnetocrystalline anisotropy and orbital moments", "method": {"name": "r²SCAN with spin–orbit coupling, by second variation with a local stand-in for r²SCAN's exchange–correlation kernel in the spins' response", "program": "dft", "known_error": "On 20 ferromagnetic metals in our tests, given their measured structures and orders, it had the measured easy direction for 15 and the anisotropy constant within a factor of two for 10, but another order can reverse its sign."}, "notes": ["These values belong to the calculated collinear order, which may well not be the real one, and another order would have others.", "The finest k-mesh has 2,352 points, with 87 empty bands and a smearing of 0.1 eV.", "The remaining notes are on the crystal's structure and ground state.", "The ground state's two gaps alone don't show whether spin–orbit coupling has inverted the bands.", "Without a U, r²SCAN can turn an insulating oxide or halide with moments into a metal.", "r²SCAN can give a metal moments that are too large, or that the real one lacks, and can choose the wrong order."], "caution": "The crystal's structure or ground state is in some doubt; see the notes after the results.", "structure": {"cell": {"a": 5.207, "c": 6.022}, "sites": [["K", "1a", 0, 0, 0], ["Pt", "1d", "1/3", "2/3", 0.5], ["Te", "1f", "2/3", "1/3", 0.5], ["O", "6l", 0.3768, 0.0047, 0.68]], "relaxed_in": "r²SCAN", "starting_structure": "a calculated one from the Alexandria database"}, "values": {"anisotropy_constant_MJ_per_m3": null}, "ground_state": {"method": "r²SCAN", "program": "dft", "energy_above_hull_meV_per_atom": 34, "magnetic_order": "ferromagnetic", "kind_of_order_is_decided_in_this_method": false}, "notes_on_the_results": {"notes": ["None of the figures below is given as a value, since it is an oxide or a halide that comes out as a metal, which is often false and then spoils the anisotropy.", "Spin–orbit coupling is added to the collinear state by second variation. In r²SCAN the spin moments within atomic spheres are Pt 0.29; O 0.19, 0.06 and 0.03 μB. The net spin moment gives μ₀M = 0.08 T.", "The easiest direction comes out as [−0.47 0 1]. Spins along [120] cost 2.00 meV per magnetic atom more, and along [1 0 0.35], the hardest, 2.28. The barrier between the first two is K = 2.26 MJ/m³, to within about 0.52 from the k-points and their smearing. The order has less symmetry than the crystal, and these directions are for one of its domains.", "Orbital moments within atomic spheres, in second variation, with the spins along [−0.47 0 1] and then along [120], and positive where parallel to the atom's spin: Pt 0.203 and 0.150; O −0.001 and 0.007 μB.", "The remaining notes are on the crystal's structure and ground state.", "The magnetic order is undecided, since the lowest states are too close to rank with confidence.", "A distortion to a lower symmetry strains the crystal by up to 1.6% and shifts atoms by up to 0.04 Å, which is averaged out in the structure that is given."]}, "run_times": {"this_property": ["r²SCAN single point with force-theorem magnetic anisotropy, 2 runs (9 atoms, 294 k-points, spin-polarised): 1.9 min and 8.0 min (2,352-point k-mesh for the non-self-consistent bands) on 16 vCPUs (Intel Xeon).", "pymatgen, Ewald sums of magnetic dipoles: 1 s on 4 vCPUs (AMD EPYC).", "Together these used 2.6 vCPU-hours."]}}